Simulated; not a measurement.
{"series": "Loss of iBu from MMe3(iBu) as a radical, in the gas", "what_changes": "the central atom, M", "about": "These values are gathered from the members' own records, and the series may have further members that aren't given here. A pair of members is compared in the methods that have both. The methods disagree on it if two put it in opposite orders, each by more than any stated margin, and it's otherwise too close to tell if one is within that margin. Signs are counted likewise. A percentage is null where the mean size is within the margin. Agreement between methods doesn't show that they're right.", "quantities": [{"quantity": "the reaction's enthalpy at 298 K, in kJ/mol", "methods_and_checks": ["Single points, in Gaussian bases, on PBE0-D3(BJ) structures, with shared vibrational and spin–orbit terms. CCSD(T) is in a triple-zeta basis, with MP2's correction to quadruple zeta. A member may never have been made. The check that follows covers only the members that are marked as within it. On 36 measured main-group bond enthalpies (nearly all to H, halogens or alkyls, and none of them to Ga or In), ωB97M-V is off by a mean of 10 kJ/mol (3.1%), and passes the marks that were set beforehand."], "members": [{"member": "SiMe3(iBu)", "note": "It's within the check.", "ωB97M-V": 378.2, "PBE0-D3(BJ)": 352.3, "r²SCAN-D4": 335.8, "ωB97M(2)": 376.5, "CCSD(T)": 369.7}, {"member": "GeMe3(iBu)", "note": "It's within the check.", "ωB97M-V": 323.7, "PBE0-D3(BJ)": 311.7, "r²SCAN-D4": 294.9, "ωB97M(2)": 331.5, "CCSD(T)": 329.8}, {"member": "SnMe3(iBu)", "note": "It's within the check.", "ωB97M-V": 281.2, "PBE0-D3(BJ)": 268.8, "r²SCAN-D4": 250.1, "ωB97M(2)": 287.0, "CCSD(T)": 285.5}], "agreement": {"margin": 4.0, "all methods": {"on_each_member's_sign": {"agree": 3, "disagree": 0}, "on_each_pair's_order": {"agree": 3, "disagree": 0}}, "PBE0-D3(BJ) against ωB97M-V": {"on_each_member's_sign": {"agree": 3, "disagree": 0}, "on_each_pair's_order": {"agree": 3, "disagree": 0}, "mean_difference": -16.8, "mean_absolute_difference_as_percent_of_the_mean_size": 5.1, "mean_absolute_difference_in_changes_between_members_as_percent_of_their_mean_size": 14.3}, "r²SCAN-D4 against ωB97M-V": {"on_each_member's_sign": {"agree": 3, "disagree": 0}, "on_each_pair's_order": {"agree": 3, "disagree": 0}, "mean_difference": -34.1, "mean_absolute_difference_as_percent_of_the_mean_size": 10.4, "mean_absolute_difference_in_changes_between_members_as_percent_of_their_mean_size": 14.0}, "ωB97M(2) against ωB97M-V": {"on_each_member's_sign": {"agree": 3, "disagree": 0}, "on_each_pair's_order": {"agree": 3, "disagree": 0}, "mean_difference": 3.97, "mean_absolute_difference_as_percent_of_the_mean_size": 1.6, "mean_absolute_difference_in_changes_between_members_as_percent_of_their_mean_size": 9.8}, "CCSD(T) against ωB97M-V": {"on_each_member's_sign": {"agree": 3, "disagree": 0}, "on_each_pair's_order": {"agree": 3, "disagree": 0}, "mean_difference": 0.633, "mean_absolute_difference_as_percent_of_the_mean_size": 1.9, "mean_absolute_difference_in_changes_between_members_as_percent_of_their_mean_size": 15.1}}}, {"quantity": "the length of the bond that breaks, in Å", "methods_and_checks": ["Relaxed in PBE0-D3(BJ), in the DFT code. On 33 measured gas-phase bond lengths, PBE0-D3(BJ) is off by a mean of 0.009 Å (0.5%), and passes the marks that were set beforehand."], "members": [{"member": "SiMe3(iBu)", "PBE0-D3(BJ)": 1.888}, {"member": "GeMe3(iBu)", "PBE0-D3(BJ)": 1.965}, {"member": "SnMe3(iBu)", "PBE0-D3(BJ)": 2.162}]}]}